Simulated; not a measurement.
{"formula": "CsK(SH)2", "space_group": "Pm", "property": "relaxed structure and formation energy", "method": {"name": "r²SCAN+rVV10", "program": "dft"}, "notes": ["A learned potential took the relaxation's first steps, and DFT finished it. No distortion of lower symmetry was looked for, except any that an order of spins or orbitals brings, so the crystal may be unstable against one.", "The hull is built from a list of measured and predicted phases of these elements, in the same method. Most of those were relaxed by a learned potential and then loosely by DFT, which in a few left the potential's cell as it was.", "The formation energy leaves out zero-point energy, which matters with so much hydrogen.", "A label such as H1 counts that element's sites, in the structure's order.", "The formation energy is relative to bcc Cs, bcc K, H₂ molecules and orthorhombic S₈.", "Our list of phases has no other structure of this formula, so none was compared.", "The gap in r²SCAN+rVV10 is typically 20 to 30% too narrow, by our tests."], "values": {"formation_energy_eV_per_atom": -0.9, "energy_above_hull_meV_per_atom": 46, "cohesive_energy_eV_per_atom": 2.99, "band_gap_eV": 3.53, "gap_is_direct": true, "least_direct_gap_eV": 3.53, "density_g_per_cm3": 2.47, "volume_Å3_per_atom": 26.71, "magnetic_order": "none", "dimensions_of_bonding": 3, "is_polar": true, "nearest_neighbours_Å": {"H–S": 1.35, "K–S": 3.38, "Cs–S": 3.39}, "neighbours": {"Cs": "6 S at 3.39 to 3.56 Å [CsS₆ octahedron, angles 75 to 100°]", "K": "6 S at 3.38 to 3.57 Å [KS₆ octahedron, angles 78 to 98°]", "H1": "1 S at 1.35 Å, facing 2 S at 3.41 Å (S–H···S 125°, beyond van der Waals contact)", "H2": "1 S at 1.35 Å", "S1": "1 H at 1.35 Å, 2 Cs at 3.39 and 3.56 Å and 4 K (2 at 3.44 and 2 at 3.47 Å)", "S2": "1 H at 1.35 Å, 2 K at 3.38 and 3.57 Å and 4 Cs (2 at 3.42 and 2 at 3.50 Å)"}, "lowest_mixture_of_other_formulas": [{"formula": "CsSH", "space_group": "I4/m", "share_of_atoms": 0.5, "formation_energy_eV_per_atom": -0.973, "structure_is_from": "the Materials Project"}, {"formula": "KSH", "space_group": "P2_1/m", "share_of_atoms": 0.5, "formation_energy_eV_per_atom": -0.92, "structure_is_from": "the Materials Project"}], "energy_above_that_mixture_meV_per_atom": 46}, "structure": {"cell": {"a": 4.536, "b": 5.198, "c": 6.94, "beta": 101.64}, "sites": [["Cs", "1a", 0, 0, 0], ["K", "1b", 0.4523, 0.5, 0.5235], ["H", "1a", 0.7085, 0, 0.3583], ["H", "1b", 0.7731, 0.5, 0.1628], ["S", "1a", 0.9518, 0, 0.5059], ["S", "1b", 0.5, 0.5, 0.0432]], "relaxed_in": "r²SCAN+rVV10", "before_relaxation": {"source": "a calculated one from the Open Quantum Materials Database", "space_group": "Pm", "cell": {"a": 4.557, "b": 5.258, "c": 6.972, "beta": 102.23}, "sites": [["Cs", "1a", 0, 0, 0], ["K", "1b", 0.4622, 0.5, 0.5239], ["H", "1a", 0.7058, 0, 0.3671], ["H", "1b", 0.7612, 0.5, 0.1553], ["S", "1a", 0.9667, 0, 0.5045], ["S", "1b", 0.4958, 0.5, 0.0241]]}}, "notes_on_the_results": {"notes": ["No moments survive from a start with parallel spins.", "The band gap is direct, at Γ."], "on_the_method": {"known_error": "On compounds with a large volume per atom in our tests, it missed measured formation enthalpies by 0.06 eV per atom and volumes by 1.7% on average. Its competing phases and elements may have used any of our builds. Put on one zero, their energies agreed within 0.13 meV per atom in nine of ten, but about one magnetic run in fifty ended in another state."}}, "run_times": {"relaxation_and_ground_state": ["The learned potential PET-MAD, first guess at the structure, which DFT may not use (6 atoms): 13 s on 4 vCPUs (AMD EPYC).", "r²SCAN+rVV10 single point, 2 runs (6 atoms): 15 s (240 k-points) and 18 s (60 k-points, spin-polarised) on 4 vCPUs (Intel Xeon).", "r²SCAN+rVV10 relaxation (6 atoms, 60 k-points, 8 steps): 17 s on 4 vCPUs (Intel Xeon).", "r²SCAN+rVV10 single point with band energies, 2 runs (6 atoms, 60 k-points): 7 s (bands at 15 k-points) and 19 s (bands at 134 k-points) on 4 vCPUs (Intel Xeon).", "Together these used 5.9 vCPU-minutes."]}}